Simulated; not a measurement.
{"material": "amorphous SiO₂/largely crystalline HfO₂ with an oxide layer of 50% Sn and 50% W, at 10.9×10¹⁴ cations/cm²", "family": "thinner and thicker dipole layers between amorphous silica and largely crystalline hafnia", "design": {"dopant": "W", "codopant": "Sn", "share": 50, "cations": 12}, "added_cations_1e14_per_cm2": {"Sn": 5.44, "W": 5.44}, "method": "Learned potentials made this structure. NEP89 quenched the two films, and PET-MAD relaxed them, and then, with every mass set to 25 u, melted the middle of the stack at 5000 K, held it at 3200 K for 4.5 ps, cooled it to 1400 K in 9 ps and then to 100 K, and relaxed it. r²SCAN at 500 eV (PAW, Γ point, dipole correction) then relaxed it for up to 12 steps, towards 0.12 eV/Å. Atoms tagged 0 stayed where the potentials put them, and those tagged 2 moved as one body. The undoped stacks' and crystalline oxides' values were calculated beforehand in the DFT code, with the same PAW files. A threshold shift is the vacuum step of a blank, which is the same stack with a layer of HfO₂, less this stack's. The blank's layer has as many cations as this one. What HSE06 adds to the blank is taken from a blank with eight. No cell was tested for whether bonds still join the silica to the hafnia.", "check_against_measurements": "At this dose the method failed its check. With La, Al and Y, mean shifts from the blank were 0.37 V off, where predicting no shift gives 0.29, though the three came out in the measured order. From the stack with no layer, which wasn't the check's zero, they were 0.20 V off. The measured values were interpolated or scaled from other doses, and the other elements and quantities are unchecked at this one. No measured shift was compared for Sn. No measured shift was compared for W.", "limits": "There is no silicon channel, gate metal or fixed charge, and the layer was put at the interface by hand. The potentials have no explicit long-range electrostatics. PET-MAD's energies favour large dipoles more than r²SCAN's do, so it probably exaggerates differences between layers. The slab's free faces can set its gap. The melt's height is fixed by an assumed volume for each oxide, which the added thickness mostly repeats.", "note": "This is one small glass. Its step scatters from glass to glass by 0.6 to 1.2 V, depending on the layer, so only the mean of many is a prediction. A state's shares are as the DFT code divides it among the atoms, and another division would give other shares.", "zero_of_the_shifts": "The blank only adds HfO₂ to HfO₂, which should shift nothing, yet its vacuum step lies 0.41 ± 0.05 V from that of the stack with no layer, for an unknown cause. So the zero of these shifts is unsure by about that much, and those from the blank were mostly more negative than the measured ones.", "threshold_shift_of_all_cells_V": {"mean": -0.424, "standard_error": 0.084, "cells": 115, "mean_from_the_stack_with_no_layer": -0.031}, "r2SCAN": {"vacuum_step_hafnia_less_silica_eV": -0.14, "slab_gap_eV": 1.586, "highest_filled_state_shares": {"O": 0.95, "Si": 0.0, "Hf": 0.05, "Sn": 0.0, "W": 0.0}, "lowest_empty_state_shares": {"O": 0.44, "Si": 0.03, "Hf": 0.0, "Sn": 0.24, "W": 0.3}, "threshold_shift_V": -1.637, "largest_force_left_eV_per_angstrom": 0.109, "dopants": {"Sn": {"effective_coordination_number": 5.02, "oxygen_bond_angstrom": 2.027, "share_of_its_oxygens_on_Si": 0.13, "share_of_its_oxygens_on_Hf": 0.55}, "W": {"effective_coordination_number": 4.33, "oxygen_bond_angstrom": 1.821, "share_of_its_oxygens_on_Si": 0.15, "share_of_its_oxygens_on_Hf": 0.23}}, "Si_O_Si_bridges": 44, "oxygens_on_one_Si": 8, "O_O_bonds": 0}, "structure_from_the_learned_potentials": {"cell_angstrom": [10.5, 10.5, 32.0], "elements": "O Si O Si O O O O O O Si O Si O O O O Si O Si O O O Si O O Si O O O O Si Si Si O O Si O Si O O O O O O O Si Si Si O Si O Si Si O Si O O O O Si O Si Si O O O O O O Si O O Hf O O O O O O O Hf O O Hf O O Hf Hf Hf Hf O O O O O Hf O O O O O Hf O Hf Hf Hf O Hf O Hf Hf O O O Hf O Hf Hf O O O O Hf O O O O O O Hf O O Hf O O Hf O O Hf Hf O O O Sn O O O O O O O O W O O Sn Sn W O W O Sn O O Sn W O O O O Sn O W O O O O O O O O O O W O", "tags": "100011000101101101011011100110011111000111001110001001111000010000000100112112122211122211122211212112212121122112112112212212222112221121122211111111111111111111111111111111111111111111", "positions_angstrom": [[1.254, 3.414, 10.218], [8.499, 0.38, 6.579], [6.005, 5.307, 8.171], [9.253, 5.872, 7.114], [6.954, 2.008, 12.22], [7.107, 3.482, 9.901], [2.183, 1.842, 8.36], [8.112, 10.235, 8.022], [0.698, 2.908, 6.439], [6.063, 9.005, 9.393], [9.8, 2.844, 7.286], [9.314, 5.947, 11.018], [1.005, 2.012, 9.435], [5.594, 0.103, 7.553], [2.908, 4.184, 12.219], [9.231, 2.148, 11.099], [1.512, 9.627, 8.028], [5.859, 7.815, 10.45], [10.091, 1.973, 8.623], [8.642, 6.997, 9.983], [4.584, 3.972, 10.182], [7.318, 10.379, 5.567], [6.943, 0.918, 9.925], [4.28, 3.476, 11.718], [3.953, 1.875, 11.681], [7.854, 5.862, 6.282], [1.434, 7.113, 6.265], [0.167, 8.155, 12.553], [2.594, 8.434, 10.004], [1.994, 0.681, 5.999], [9.397, 4.352, 7.653], [9.206, 8.889, 12.203], [10.402, 1.172, 11.738], [1.568, 4.514, 11.355], [9.301, 6.162, 13.827], [4.515, 6.886, 10.477], [5.011, 2.874, 6.364], [5.503, 6.865, 6.064], [4.252, 7.87, 6.072], [7.051, 6.767, 10.207], [2.766, 7.639, 12.415], [0.891, 0.79, 10.485], [9.069, 6.907, 8.378], [4.816, 9.271, 5.356], [8.943, 8.47, 10.645], [1.952, 5.921, 10.619], [6.898, 3.319, 13.182], [2.5, 8.381, 8.42], [2.096, 2.129, 6.755], [8.59, 2.023, 6.557], [2.967, 7.143, 10.901], [5.71, 4.23, 5.783], [5.738, 3.947, 9.048], [9.369, 5.251, 12.502], [8.098, 4.265, 12.65], [7.616, 2.153, 10.732], [0.354, 4.586, 12.419], [1.685, 7.072, 7.884], [0.053, 6.23, 6.146], [9.991, 10.393, 6.273], [1.025, 9.971, 6.498], [9.523, 2.806, 17.517], [6.66, 10.376, 8.734], [6.28, 5.552, 6.57], [3.852, 8.416, 7.539], [5.303, 1.534, 5.482], [3.381, 3.003, 6.33], [5.571, 2.79, 7.909], [1.128, 8.597, 5.67], [1.001, 1.647, 12.845], [5.718, 0.02, 5.93], [2.946, 6.941, 5.579], [2.48, 2.996, 21.519], [9.55, 0.998, 22.376], [6.378, 9.26, 24.824], [8.513, 3.387, 19.63], [0.353, 1.05, 19.57], [6.376, 4.013, 24.826], [8.403, 6.456, 18.863], [8.129, 3.687, 26.636], [8.128, 8.938, 26.637], [4.626, 5.127, 25.119], [9.788, 9.589, 21.23], [4.937, 2.405, 21.889], [3.151, 1.314, 22.436], [9.877, 9.261, 24.821], [1.135, 1.245, 26.584], [8.127, 10.376, 25.111], [2.924, 6.647, 22.564], [1.282, 9.587, 20.923], [8.927, 1.392, 19.037], [9.88, 1.286, 24.63], [4.629, 1.245, 26.583], [2.875, 4.014, 24.826], [10.229, 2.907, 21.873], [2.752, 5.523, 20.891], [4.629, 10.375, 25.112], [8.746, 5.028, 16.633], [1.126, 3.685, 26.644], [9.821, 5.323, 20.686], [6.795, 9.897, 15.254], [6.378, 6.537, 24.634], [2.877, 7.791, 26.216], [8.121, 5.419, 23.006], [2.877, 2.538, 26.211], [9.709, 4.675, 18.622], [9.878, 2.54, 26.212], [5.15, 7.823, 14.409], [1.0, 4.431, 21.358], [1.123, 8.938, 26.638], [1.127, 5.125, 25.119], [8.378, 3.981, 21.599], [3.049, 8.43, 19.489], [2.88, 1.291, 24.624], [1.128, 0.387, 22.699], [8.802, 8.194, 19.971], [4.623, 3.685, 26.64], [6.437, 6.343, 22.438], [6.498, 5.886, 18.242], [9.881, 4.01, 24.825], [8.12, 1.248, 26.581], [1.302, 5.436, 23.028], [1.134, 6.497, 26.588], [1.126, 10.377, 25.111], [0.986, 3.908, 19.261], [2.882, 6.541, 24.632], [2.876, 9.265, 24.829], [9.877, 6.537, 24.634], [8.129, 6.497, 26.589], [8.018, 1.092, 20.771], [4.414, 4.228, 20.756], [6.376, 1.287, 24.625], [4.629, 8.934, 26.637], [6.378, 7.789, 26.216], [0.397, 6.44, 17.447], [7.958, 10.419, 23.054], [9.878, 7.793, 26.213], [4.603, 5.352, 22.945], [4.699, 0.105, 22.987], [6.376, 2.54, 26.209], [8.129, 5.127, 25.116], [4.628, 6.494, 26.593], [2.731, 0.54, 20.575], [0.306, 8.002, 15.095], [6.44, 1.175, 22.474], [4.785, 10.409, 13.473], [5.948, 6.316, 16.398], [7.944, 2.502, 22.856], [3.676, 4.496, 16.08], [5.297, 9.85, 20.386], [9.521, 10.402, 15.8], [8.327, 8.02, 16.434], [6.478, 4.69, 21.187], [1.646, 7.681, 18.131], [7.594, 1.119, 17.3], [3.842, 3.123, 19.275], [2.102, 2.163, 19.392], [7.774, 3.123, 16.552], [6.027, 9.136, 13.655], [5.0, 5.932, 19.547], [1.565, 8.138, 13.807], [0.49, 8.002, 19.641], [2.902, 0.988, 13.077], [5.806, 8.554, 11.899], [1.428, 9.09, 17.225], [9.532, 6.584, 15.742], [2.484, 3.154, 15.924], [1.004, 3.852, 15.419], [3.151, 6.907, 17.452], [6.02, 8.054, 18.601], [4.739, 7.551, 21.713], [4.16, 6.444, 15.784], [2.16, 2.098, 17.336], [8.134, 9.85, 16.587], [2.041, 8.335, 22.15], [7.93, 8.707, 13.203], [2.146, 9.808, 13.983], [2.538, 6.878, 14.768], [3.21, 2.054, 14.691], [8.597, 9.685, 18.53], [6.536, 3.955, 17.801], [5.42, 3.939, 12.8], [9.556, 10.445, 12.314], [7.355, 7.678, 21.192], [4.856, 8.248, 19.97], [7.056, 2.958, 14.739]]}, "structure_after_r2SCAN": {"cell_angstrom": [10.5, 10.5, 32.0], "elements": "O Si O Si O O O O O O Si O Si O O O O Si O Si O O O Si O O Si O O O O Si Si Si O O Si O Si O O O O O O O Si Si Si O Si O Si Si O Si O O O O Si O Si Si O O O O O O Si O O Hf O O O O O O O Hf O O Hf O O Hf Hf Hf Hf O O O O O Hf O O O O O Hf O Hf Hf Hf O Hf O Hf Hf O O O Hf O Hf Hf O O O O Hf O O O O O O Hf O O Hf O O Hf O O Hf Hf O O O Sn O O O O O O O O W O O Sn Sn W O W O Sn O O Sn W O O O O Sn O W O O O O O O O O O O W O", "tags": "100011000101101101011011100110011111000111001110001001111000010000000100112112122211122211122211212112212121122112112112212212222112221121122211111111111111111111111111111111111111111111", "positions_angstrom": [[1.245, 3.442, 10.192], [8.499, 0.38, 6.579], [6.005, 5.307, 8.171], [9.253, 5.872, 7.114], [6.955, 2.054, 12.234], [7.089, 3.483, 9.907], [2.183, 1.842, 8.36], [8.112, 10.235, 8.022], [0.698, 2.908, 6.439], [6.069, 8.995, 9.362], [9.8, 2.844, 7.286], [9.319, 5.979, 10.998], [1.006, 2.027, 9.433], [5.594, 0.103, 7.553], [2.885, 4.219, 12.196], [9.218, 2.184, 11.088], [1.512, 9.627, 8.028], [5.853, 7.825, 10.442], [10.091, 1.973, 8.623], [8.63, 7.022, 9.976], [4.554, 4.002, 10.141], [7.318, 10.379, 5.567], [6.942, 0.912, 9.938], [4.252, 3.519, 11.677], [3.919, 1.925, 11.635], [7.854, 5.862, 6.282], [1.434, 7.113, 6.265], [0.164, 8.211, 12.474], [2.604, 8.452, 9.997], [1.994, 0.681, 5.999], [9.397, 4.352, 7.653], [9.181, 8.925, 12.184], [10.383, 1.207, 11.734], [1.545, 4.545, 11.333], [9.331, 6.246, 13.792], [4.51, 6.893, 10.475], [5.011, 2.874, 6.364], [5.503, 6.865, 6.064], [4.252, 7.87, 6.072], [7.043, 6.771, 10.201], [2.749, 7.663, 12.4], [0.883, 0.815, 10.489], [9.069, 6.907, 8.378], [4.816, 9.271, 5.356], [8.904, 8.502, 10.626], [1.94, 5.947, 10.596], [6.87, 3.396, 13.156], [2.5, 8.381, 8.42], [2.096, 2.129, 6.755], [8.59, 2.023, 6.557], [2.964, 7.159, 10.897], [5.71, 4.23, 5.783], [5.738, 3.947, 9.048], [9.365, 5.302, 12.491], [8.079, 4.338, 12.642], [7.604, 2.161, 10.739], [0.334, 4.607, 12.394], [1.685, 7.072, 7.884], [0.053, 6.23, 6.146], [9.991, 10.393, 6.273], [1.025, 9.971, 6.498], [9.438, 2.971, 17.442], [6.66, 10.376, 8.734], [6.28, 5.552, 6.57], [3.852, 8.416, 7.539], [5.303, 1.534, 5.482], [3.381, 3.003, 6.33], [5.571, 2.79, 7.909], [1.128, 8.597, 5.67], [0.983, 1.692, 12.83], [5.718, 0.02, 5.93], [2.946, 6.941, 5.579], [2.407, 3.232, 21.445], [9.475, 1.246, 22.313], [6.278, 9.495, 24.72], [8.464, 3.581, 19.56], [0.268, 1.266, 19.535], [6.276, 4.248, 24.722], [8.346, 6.666, 18.753], [8.028, 3.922, 26.532], [8.028, 9.174, 26.533], [4.526, 5.363, 25.015], [9.687, 9.8, 21.127], [4.846, 2.652, 21.824], [3.064, 1.547, 22.366], [9.777, 9.496, 24.717], [1.034, 1.48, 26.48], [8.026, 10.611, 25.007], [2.817, 6.886, 22.467], [1.187, 9.824, 20.838], [8.846, 1.587, 18.98], [9.78, 1.522, 24.526], [4.528, 1.48, 26.479], [2.774, 4.25, 24.722], [10.143, 3.143, 21.79], [2.655, 5.764, 20.788], [4.528, 10.61, 25.008], [8.703, 5.188, 16.539], [1.025, 3.92, 26.54], [9.752, 5.561, 20.573], [6.726, 10.049, 15.163], [6.277, 6.773, 24.53], [2.776, 8.026, 26.112], [8.016, 5.671, 22.893], [2.776, 2.773, 26.107], [9.648, 4.871, 18.54], [9.777, 2.776, 26.108], [5.086, 7.94, 14.375], [0.923, 4.662, 21.267], [1.022, 9.173, 26.534], [1.027, 5.361, 25.014], [8.293, 4.225, 21.518], [2.965, 8.641, 19.4], [2.779, 1.526, 24.52], [1.042, 0.624, 22.597], [8.744, 8.395, 19.911], [4.523, 3.92, 26.536], [6.324, 6.574, 22.344], [6.422, 6.132, 18.22], [9.78, 4.245, 24.721], [8.02, 1.483, 26.477], [1.199, 5.676, 22.919], [1.033, 6.733, 26.484], [1.026, 10.612, 25.007], [0.92, 4.104, 19.16], [2.782, 6.776, 24.528], [2.775, 9.501, 24.725], [9.776, 6.772, 24.53], [8.029, 6.732, 26.485], [7.904, 1.296, 20.677], [4.329, 4.459, 20.698], [6.275, 1.523, 24.521], [4.528, 9.17, 26.533], [6.278, 8.024, 26.112], [0.34, 6.633, 17.362], [7.868, 10.658, 22.945], [9.777, 8.028, 26.109], [4.503, 5.576, 22.816], [4.615, 0.348, 22.866], [6.275, 2.775, 26.105], [8.029, 5.362, 25.012], [4.527, 6.73, 26.489], [2.662, 0.757, 20.487], [0.238, 8.162, 15.02], [6.357, 1.413, 22.378], [4.736, 10.479, 13.379], [5.889, 6.438, 16.33], [7.856, 2.741, 22.754], [3.649, 4.583, 16.003], [5.216, 10.072, 20.25], [9.45, 10.607, 15.762], [8.264, 8.221, 16.34], [6.402, 4.924, 21.069], [1.6, 7.875, 18.061], [7.476, 1.3, 17.222], [3.76, 3.359, 19.2], [2.038, 2.377, 19.338], [7.677, 3.318, 16.53], [5.992, 9.227, 13.613], [4.916, 6.194, 19.506], [1.529, 8.208, 13.764], [0.422, 8.224, 19.533], [2.885, 1.04, 13.04], [5.804, 8.6, 11.86], [1.412, 9.261, 17.114], [9.465, 6.769, 15.701], [2.462, 3.233, 15.865], [0.992, 3.911, 15.33], [3.09, 7.049, 17.39], [5.911, 8.266, 18.456], [4.639, 7.816, 21.64], [4.09, 6.543, 15.754], [2.132, 2.203, 17.292], [8.059, 10.05, 16.537], [1.919, 8.562, 22.062], [7.915, 8.739, 13.194], [2.132, 9.872, 13.935], [2.448, 6.932, 14.746], [3.195, 2.116, 14.642], [8.536, 9.872, 18.446], [6.482, 4.187, 17.784], [5.402, 4.0, 12.727], [9.521, 10.485, 12.289], [7.224, 7.885, 21.036], [4.784, 8.462, 19.874], [6.969, 3.09, 14.723]]}, "run_times": ["melt and quench of 2 cells with the learned potential PET-MAD, 64 runs (186 atoms): 2,515 to 9,291 s each on 4 vCPUs (AMD EPYC, Intel Xeon).", "r²SCAN relaxation, 127 runs (186 atoms): 167 to 864 s each on 16 vCPUs (AMD EPYC, Intel Xeon).", "HSE06 single point, 4 runs (186 atoms): 613 to 890 s each on 16 vCPUs (AMD EPYC)."]}